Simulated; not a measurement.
{"fragment": "CH3CH(CH3)OH", "formula": "C3H8O", "covered_by": "acac*, 3 in the cell, or 1.9 a nm²", "abbreviations": {"acac": "acetylacetonate, C5H7O2"}, "face": "Rh(111)", "about": "Part of a network of reactions for the thermal atomic layer deposition of Rh on itself. The slab was cut from the crystal at rev-vdW-DF2's lattice (a = 3.811 Å), and is 6.6 Å thick, with its lowest 50% of atoms held. In rev-vdW-DF2's tests of this slab with Cl, CO and an adatom, a finer k-mesh than the energies' moved an energy of adsorption by up to 0.01 eV (0.6%), a wider cell (where the site was the same) by 0.04 eV (2.1%), and more held layers by 0.06 eV (3.0%), where the percentages are of those energies' mean size. The clean slab has no moment in rev-vdW-DF2, but r²SCAN+rVV10 has a magnetic state that is 3 meV an atom lower, which isn't used.", "method": "Plane-wave PAW DFT in our DFT code. rev-vdW-DF2 made the structures and vibrations, from starts that learned potentials proposed, and r²SCAN+rVV10, optB88-vdW and RPBE are single points on those structures. optB88-vdW is close kin to rev-vdW-DF2, so their agreement shows little. RPBE has no dispersion, so it binds large fragments too weakly, to the slab and to each other. A star marks what is adsorbed. Energies are electronic, with no zero-point energy unless they say so. PET-MAD ran with D3 dispersion. The slab is Rh100, with its lowest 50 atoms held, in a cell of 1.57 nm² by 25 Å, with a dipole correction. Its k-mesh is 2×2 shifted for structures and 3×3 for energies, which are extrapolated from a Gaussian smearing of 0.2 eV. Each energy had a search for lower electronic states. rev-vdW-DF2's also tested for a magnet, and the other methods have spin only where it found one. In a bond or a structure the slab's atoms are marked (s) and the layer's (l), and z is from the slab's highest atom under the layer alone. Atoms count as bonded within 1.22 times the sum of their covalent radii plus 0.1 Å, and hollows of different stacking aren't told apart. Wavenumbers are with the slab held still, so by the reduced mass the stretch of a bond to one of its atoms is too low, by up to about half where that atom is much the lighter. The layer is held still too, so the stretch of a heavy atom's bond to one of its light atoms can be several times too low. The layer's copies are spectators, and whatever the equation names is added to them. Every structure has that same count, which stay whole on the slab but are arranged anew, and its energy is taken against the layer alone, as its own search arranged it, which needn't be the lowest way. What is added can squeeze the spectators into the rest of a small cell, which can cost more than on a wide face at this coverage. Only a metal atom that is added, bare or in a complex, may bond to spectators, and not if one of its ligands is their like. Any other bond to one counts as another species, and so as another step. Whether such a layer would form, or last at a process's temperature, isn't tested here.", "the_layer_alone_in_rev-vdW-DF2": {"copies_by_their_bonds": {"C to 1 Rh (×3); O to 1 Rh; O to 2 Rh": 3}}, "known_errors": ["Against 9 binding energies of H, O and small molecules on Ru, Rh and Ir, derived from measurements, the mean absolute error was 0.33 eV (29% of the mean size) in rev-vdW-DF2, 0.49 (43%) in r²SCAN+rVV10, 0.33 (29%) in optB88-vdW and 0.29 (25%) in RPBE. In rev-vdW-DF2, all of them were too strong. RPBE's error is mostly that of NH₃ and two alkanes, which it binds too weakly or not at all. In rev-vdW-DF2, 7 differences between them of over 0.2 eV (0.61 on average) were 25% off, and 100% had the right sign. So rev-vdW-DF2 missed our pass mark (0.2 eV and 25%, with differences under 50% off and 85% right in sign). Trends between faces are barely tested. No measured case had a halogen, a precursor or a large ligand, or was on Mo or a compound.", "That check is of clean faces. Among spectators only two values were checked, water's binding among O on Ru and CO's barrier to burning among O on Rh (with 0.44 of a layer, against the measured 0.5), and the mean absolute error was 0.18 eV (20% of the mean size) in rev-vdW-DF2, 0.33 (37%) in r²SCAN+rVV10, 0.18 (21%) in optB88-vdW and 0.27 (30%) in RPBE. These are too few for a pass.", "A lower arrangement may exist. A fragment that is no step's reactant has seldom had such a start.", "Of 161 random states and tops on covered faces, a search twice as long from another seed found one lower by over 0.1 eV for 29 (18%), by 1.12 eV at most, and only a higher one for 25. It found one for 1 of the 2 that had none.", "In 14 random cases with no spin in the narrower cells, VASP's r²SCAN+rVV10 gave the saddles' heights over their two ends within 0.008 eV of this program's on average (1.0% of their mean size), and 0.04 eV at worst."], "search": "The learned potential PET-MAD relaxed 73 starts, and then 32 changes to the lowest. Another learned potential relaxed the lowest again. DFT relaxed 4 of the proposed structures.", "reaction": "CH3CH(CH3)OH(g) → CH3CH(CH3)OH*", "its_energy_eV": {"covered": {"rev-vdW-DF2": -1.1, "r²SCAN+rVV10": -1.33, "optB88-vdW": -1.22, "RPBE": 0.28, "range": "1.61 eV, 164% of their mean size (0.23 eV without RPBE)", "signs": "differ, but only by RPBE's"}, "clean": {"rev-vdW-DF2": -0.83, "r²SCAN+rVV10": -1.03, "optB88-vdW": -0.9, "RPBE": 0.06}}, "rise_from_the_clean_face_eV": {"rev-vdW-DF2": -0.28, "r²SCAN+rVV10": -0.3, "optB88-vdW": -0.33, "RPBE": 0.22, "range": "0.55 eV, 195% of their mean size (0.05 eV without RPBE)", "signs": "differ, but only by RPBE's"}, "in_rev-vdW-DF2": {"bonded": "O to 1 Rh", "bonded_on_the_clean_face": "O to 1 Rh", "bonds_to_the_slab_Å": {"O11–Rh(s)": [2.18]}, "own_bonds_Å": {"C1–C5": 1.52, "C5–C7": 1.52, "C5–O11": 1.46}, "bader_charge_e": 0.08, "bader_charges_e": {"C1": 0.02, "C5": 0.45, "C7": 0.02, "O11": -1.06}, "work_function_eV": {"the_layer_alone": 4.37, "with_it": 4.07}, "wavenumbers_cm-1": "60 66 80 138 150 210 223 273 370 452 501 794 893 903 910 921 1090 1109 1148 1285 1303 1341 1359 1380 1411 1421 1441 1444 2851 2873 2925 2942 2969 3004 3011 3017", "to_the_nearest_spectators_Å": ["H12–O(l) 1.66", "H6–H(l) 2.49", "H6–O(l) 2.57"], "structure_Å": "C1 0.00 0.00 3.28; H2 0.77 0.55 3.84; H3 0.46 -0.41 2.36; H4 -0.35 -0.85 3.89; C5 -1.16 0.91 2.93; H6 -1.92 0.35 2.34; C7 -1.83 1.54 4.13; H8 -2.26 0.76 4.77; H9 -1.10 2.12 4.72; H10 -2.64 2.21 3.82; O11 -0.64 1.96 2.06; H12 -1.15 2.82 2.17; Rh(s) -0.62 1.73 -0.11; O(l) -1.83 4.32 1.94; H(l) -2.66 -1.95 2.95; O(l) -4.35 0.62 1.56"}, "notes": ["Some of the clean face's values are from a cell of another width."], "run_times": ["a search for a fragment's layers with the learned potential PET-MAD (226 atoms): 5,466 s on 16 vCPUs (AMD EPYC).", "anneals by molecular dynamics, and relaxations with a learned potential, and not DFT (142 atoms): 129 s on one shared H100.", "relaxations with a learned potential, and not DFT, 2 runs (142 to 154 atoms): 2 s each on one shared H100.", "rev-vdW-DF2 relaxation of a slab in our DFT code, 8 runs (142 to 154 atoms): 173 to 1,833 s each on 16 vCPUs (AMD EPYC, Intel Xeon).", "a run of our DFT code that needed more memory (142 atoms): 953 s on 16 vCPUs (AMD EPYC).", "rev-vdW-DF2 single point on a slab in our DFT code, with a search for lower electronic states (142 atoms): 484 s on 32 vCPUs (AMD EPYC).", "a search for a fragment's poses with the learned potential PET-MAD (112 atoms): 1,099 s on 16 vCPUs (AMD EPYC).", "a search for a fragment's poses among spectators with the learned potential PET-MAD (154 atoms): 692 s on 16 vCPUs (AMD EPYC).", "rev-vdW-DF2 single point on a slab in our DFT code, with a search for lower electronic states, 3 runs (142 to 154 atoms): 87 to 1,079 s each on 16 vCPUs (AMD EPYC).", "r²SCAN+rVV10 single point on a slab in our DFT code, with a search for lower electronic states, 2 runs (142 to 154 atoms): 516 to 1,135 s each on 16 vCPUs (AMD EPYC, Intel Xeon).", "optB88-vdW single point on a slab in our DFT code, with a search for lower electronic states, 2 runs (142 to 154 atoms): 120 to 153 s each on 16 vCPUs (AMD EPYC).", "RPBE single point on a slab in our DFT code, with a search for lower electronic states, 2 runs (142 to 154 atoms): 109 to 143 s each on 16 vCPUs (AMD EPYC, Intel Xeon).", "rev-vdW-DF2 force constants of an adsorbate by finite differences in our DFT code, 2 runs (154 atoms): 1,694 to 3,254 s each on 16 vCPUs (AMD EPYC, Intel Xeon)."]}